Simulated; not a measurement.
{"property": "migration barrier of a dopant or an impurity", "host": "Ni", "host_structure": "fcc", "guest": "B", "defect": "interstitial B", "definition": "The highest point of the lowest path that was found on which the guest can travel without end in at least one direction, counted from the defect's lowest form (a form is a relaxed local minimum). As for diffusion in equilibrium, the path needn't pass through that form, though a guest that starts there has to get out of it first. The guest may take a host atom's site while that atom stays beside it (within 3.3 Å for the lowest form, unless the path has a lower one, and about 4.7 Å on the way). It leaves out the energy to form the defect, and any trapping at others.", "method": "Plane-wave PAW DFT in our DFT code, on the host's r²SCAN lattice, with the supercell fixed and all atoms free. Forms were relaxed from many starts and joined by climbing-image elastic bands, in r²SCAN at 420 eV, in 108 sites with 2×2×2 k-points. In all it took 9 relaxations and 5 bands in r²SCAN. r²SCAN's barrier is from single points on the deciding structures, at 520 eV with 5×5×5 k-points. The moments were free, from one start in which none was reversed. There is no zero-point, thermal, spin–orbit or added dispersion term.", "known_errors": "r²SCAN missed 13 measured barriers of H, C, N and O in elemental metals by 0.18 eV on average (at worst 0.60 too high). No compound was checked. The search can miss a lower form or path. A second one, with other random starts and twice the effort, moved 3 of 97 barriers by over 0.1 eV. VASP, on the same structures, came within 0.02 eV of 18 r²SCAN barriers of closed-shell defects in hosts with a gap, on average, and 0.11 at worst.", "migration_barrier_eV": {"r2SCAN": 1.47}, "r2SCAN_barrier_is_for_travel": "in all three dimensions", "directions": {"about": "These are r²SCAN's as relaxed, and those by extent count from form A. Directions and planes are in the conventional cell, and stand for their equivalents, which together may span more dimensions than one path does. All but the lowest had a lighter search, and so are upper bounds.", "r2SCAN_barriers_by_extent_of_travel_eV": {"in all three dimensions": 1.52}}, "path": {"about": "Structures and energies here are r²SCAN's as relaxed, before the final single points, and energies count from form A. A letter stands for all of a form's copies by symmetry, and a hop may be taken either way. Up to five of the lowest forms are listed, with those on the path. Other atoms than those named may lie well off their sites.", "forms": {"A": {"r2SCAN_energy_eV": 0.0, "is": "B between the sites. Nearest to the guest are 6 Ni at 1.87 Å."}}, "hops": [{"hop": 1, "between": ["A", "A"], "largest_moves": "B by 2.5 Å", "r2SCAN_energies_along_it_eV": [0.0, 0.28, 1.12, 1.52, 1.24, 0.65, 0.18, 0.0], "is_the_highest": true}], "a_sequence_of_hops_that_repeats": [1], "at_the_highest_saddle": "Nearest to the guest are 2 Ni at 1.72 Å and 4 Ni at 2.07 Å."}, "r2SCAN_as_relaxed_by_sites_in_the_supercell_eV": {"108": 1.52}, "structures": {"about": "The cells are the host's r²SCAN ones. The atoms are those within 4.5 Å of the guest, in Å from it, as r²SCAN relaxed them. The saddle needn't lie beside the lowest form.", "space_group": "Fm-3m (225)", "conventional_cell_ang": [[3.478, 0.0, 0.0], [0.0, 3.478, 0.0], [0.0, 0.0, 3.478]], "supercell_ang": [[0.0, -10.433, 0.0], [-10.433, 0.0, 0.0], [0.0, 0.0, -10.433]], "lowest_form": ["B 0.00 0.00 0.00", "Ni 1.87 0.00 0.00", "Ni 0.00 0.00 1.87", "Ni 0.00 1.87 0.00", "Ni 0.00 -1.87 0.00", "Ni 0.00 0.00 -1.87", "Ni -1.87 0.00 0.00", "Ni 1.75 1.75 1.75", "Ni 1.75 -1.76 1.75", "Ni 1.75 1.75 -1.76", "Ni -1.76 1.75 1.75", "Ni 1.75 -1.76 -1.76", "Ni -1.76 1.76 -1.76", "Ni -1.76 -1.76 1.75", "Ni -1.76 -1.76 -1.76", "Ni 3.50 0.00 1.76", "Ni 1.76 0.00 3.50", "Ni 3.50 -1.76 0.00", "Ni 0.00 3.50 1.76", "Ni 3.50 1.76 0.00", "Ni 1.76 3.50 0.00", "Ni 1.76 -3.50 0.00", "Ni 0.00 -3.50 1.76", "Ni 0.00 1.76 3.50", "Ni 0.00 -1.76 3.50", "Ni 1.76 0.00 -3.50", "Ni 3.50 0.00 -1.76", "Ni -3.50 0.00 1.76", "Ni 0.00 1.76 -3.50", "Ni -1.76 0.00 3.50", "Ni -1.76 3.50 0.00", "Ni 0.00 3.50 -1.76", "Ni 0.00 -1.76 -3.50", "Ni -3.50 1.76 0.00", "Ni -3.50 -1.76 0.00", "Ni -1.76 -3.50 0.00", "Ni 0.00 -3.50 -1.76", "Ni -1.76 0.00 -3.50", "Ni -3.50 0.00 -1.76"], "highest_saddle": ["B 0.00 0.00 0.00", "Ni 1.21 0.00 -1.21", "Ni -1.21 0.00 1.21", "Ni -0.85 1.69 -0.85", "Ni 0.85 1.69 0.85", "Ni -0.85 -1.69 -0.85", "Ni 0.85 -1.69 0.85", "Ni -2.62 0.00 -0.85", "Ni 0.85 0.00 2.62", "Ni -0.85 0.00 -2.62", "Ni 2.62 0.00 0.85", "Ni -2.67 1.79 0.91", "Ni -0.91 1.79 2.67", "Ni 2.67 1.79 -0.91", "Ni 0.91 1.79 -2.67", "Ni -0.91 -1.79 2.67", "Ni -2.67 -1.79 0.91", "Ni 0.91 -1.79 -2.67", "Ni 2.67 -1.79 -0.91", "Ni -0.87 3.47 0.87", "Ni 0.87 3.47 -0.87", "Ni -0.87 -3.47 0.87", "Ni 0.87 -3.47 -0.87", "Ni -2.78 0.00 2.78", "Ni 2.78 0.00 -2.78", "Ni -2.60 1.73 -2.60", "Ni 2.60 1.73 2.60", "Ni -2.60 -1.73 -2.60", "Ni 2.60 -1.73 2.60", "Ni 0.86 3.47 2.60", "Ni -2.60 3.47 -0.86", "Ni -0.86 3.47 -2.60", "Ni 2.60 3.47 0.86", "Ni -2.60 -3.47 -0.86", "Ni 0.86 -3.47 2.60", "Ni -0.86 -3.47 -2.60", "Ni 2.60 -3.47 0.86", "Ni -4.35 0.00 0.88", "Ni -0.88 0.00 4.35", "Ni 4.35 0.00 -0.88", "Ni 0.88 0.00 -4.35"]}, "warnings_in_any_run_including_those_set_aside": {"cutoff_below_recommended": "The cutoff of 420 eV is below the recommended 500 eV.", "lost_moment": "An atom or the cell lost its initial magnetic moment."}, "run_times": ["a stretch of the search, which is many r²SCAN relaxations and elastic bands, in our DFT code (109 atoms): 6,874 s on 32 vCPUs (AMD EPYC).", "r²SCAN single point, at the higher cutoff and on the finer mesh, in our DFT code, 2 runs (109 atoms): 224 to 237 s each on 16 vCPUs (AMD EPYC).", "r²SCAN single point, at the higher cutoff and on the finer mesh, in our DFT code, 4 runs (109 atoms): 756 to 1,098 s each on 32 vCPUs (AMD EPYC, Intel Xeon)."]}